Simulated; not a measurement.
{"material": "amorphous SiO₂/largely crystalline HfO₂ with an oxide layer of 50% Ba and 50% Sr", "family": "dipole layers between amorphous silica and largely crystalline hafnia", "design": {"dopant": "Ba", "codopant": "Sr", "share": 50}, "added_cations_1e14_per_cm2": {"Ba": 3.63, "Sr": 3.63}, "method": "Learned potentials made this structure. NEP89 quenched the two films, and PET-MAD relaxed them, and then, with every mass set to 25 u, melted the middle of the stack at 5000 K, held it at 3200 K for 4.5 ps, cooled it to 1400 K in 9 ps and then to 100 K, and relaxed it. r²SCAN at 500 eV (PAW, Γ point, dipole correction) then relaxed it for up to 12 steps, towards 0.12 eV/Å. Atoms tagged 0 stayed where the potentials put them, and those tagged 2 moved as one body. The undoped stacks' and crystalline oxides' values were calculated beforehand in the DFT code, with the same PAW files. A threshold shift is the vacuum step of a blank, which is the same stack with a layer of HfO₂, less this stack's.", "check_against_measurements": "This method missed its check: for six elements, differences between mean shifts were 0.32 V off, where 0.25 was allowed and predicting no change gives 0.44. That supports a large change's direction, and not its size. The other quantities are unchecked. No measured shift was compared for Ba. Measured with Sr alone, in other stacks: the most negative of five caps of unknown dose (Kirsch et al., Applied Physics Letters, 2008), whose shifts were 0.25 to 0.6 V in size (Sivasubramani et al., VLSI Symposium 2007).", "limits": "There is no silicon channel, gate metal or fixed charge, and the layer was put at the interface by hand. The potentials have no explicit long-range electrostatics. PET-MAD's energies favour large dipoles more than r²SCAN's do, so it probably exaggerates differences between layers. The slab's free faces can set its gap. The melt's height is fixed by an assumed volume for each oxide, which the added thickness mostly repeats.", "note": "This is one small glass. Its step scatters from glass to glass by 0.6 to 1.2 V, depending on the layer, so only the mean of many is a prediction. A state's shares are as the DFT code divides it among the atoms, and another division would give other shares.", "zero_of_the_shifts": "The blank only adds HfO₂ to HfO₂, which should shift nothing, yet its vacuum step lies 0.26 ± 0.05 V from that of the stack with no layer, for an unknown cause. So the zero of these shifts is unsure by about that much, and those from the blank were mostly more negative than the measured ones.", "threshold_shift_of_all_cells_V": {"mean": -1.174, "standard_error": 0.09, "cells": 127, "mean_from_the_stack_with_no_layer": -0.912}, "r2SCAN": {"vacuum_step_hafnia_less_silica_eV": -0.469, "slab_gap_eV": 3.972, "highest_filled_state_shares": {"O": 0.94, "Si": 0.0, "Hf": 0.04, "Sr": 0.01, "Ba": 0.02}, "lowest_empty_state_shares": {"O": 0.6, "Si": 0.06, "Hf": 0.02, "Sr": 0.12, "Ba": 0.21}, "threshold_shift_V": -1.175, "largest_force_left_eV_per_angstrom": 0.07, "dopants": {"Ba": {"effective_coordination_number": 4.17, "oxygen_bond_angstrom": 2.604, "share_of_its_oxygens_on_Si": 0.71, "share_of_its_oxygens_on_Hf": 0.35}, "Sr": {"effective_coordination_number": 5.23, "oxygen_bond_angstrom": 2.488, "share_of_its_oxygens_on_Si": 0.48, "share_of_its_oxygens_on_Hf": 0.57}}, "Si_O_Si_bridges": 43, "oxygens_on_one_Si": 10, "O_O_bonds": 0}, "structure_from_the_learned_potentials": {"cell_angstrom": [10.5, 10.5, 29.0], "elements": "O Si Si O O Si Si O O Si O O Si O O O O O Si O O O O O O O O O Si O O Si O O O Si Si O O O Si O O O Si O O Si O O Si Si Si O Si O O O O Si O O Si Si Si O Si Si O O O O O O Hf O Hf Hf O O O O Hf Hf O Hf O O O O O O Hf Hf O O Hf Hf O O Hf O O Hf Hf O O O O Hf Hf O O Hf O O Hf O O O O O Hf O O Hf O Hf O Hf O O O O Hf O O O Hf O O O O Hf O O O Sr O Ba O Sr O Ba O Sr Sr Ba O Ba", "tags": "0111010000010110100011110101010100000000111101111010001110010101110110011122112221212211122212112211221222211112112111221212121112222212112211211111111111111111", "positions_angstrom": [[0.079, 10.281, 7.498], [9.438, 4.546, 12.591], [6.2, 5.094, 12.491], [0.66, 3.522, 9.62], [1.404, 2.57, 7.294], [6.97, 3.775, 8.778], [5.028, 10.358, 6.862], [2.867, 2.865, 5.184], [10.083, 4.404, 7.517], [9.795, 4.608, 5.906], [2.537, 8.238, 8.266], [7.79, 4.673, 12.611], [1.362, 2.436, 5.672], [2.057, 10.498, 12.112], [3.117, 0.76, 16.421], [9.0, 10.304, 5.339], [8.498, 9.228, 12.261], [5.268, 10.115, 8.441], [1.043, 3.939, 8.094], [8.203, 4.44, 5.555], [8.714, 9.452, 9.472], [5.939, 6.14, 11.3], [5.844, 3.114, 9.712], [1.02, 9.052, 10.0], [4.459, 1.349, 6.558], [3.731, 9.217, 10.613], [0.972, 0.906, 5.282], [7.868, 7.374, 10.335], [0.024, 10.211, 5.86], [3.47, 2.557, 10.637], [4.045, 9.175, 6.329], [3.514, 1.986, 15.409], [6.815, 3.069, 7.338], [0.403, 8.743, 5.339], [2.076, 5.134, 7.699], [9.358, 0.05, 8.55], [3.682, 5.298, 7.921], [0.218, 3.483, 5.145], [10.279, 6.094, 5.456], [7.656, 1.917, 5.219], [6.542, 6.597, 9.879], [2.081, 5.086, 12.126], [5.754, 5.623, 13.918], [4.951, 1.608, 14.724], [0.621, 7.326, 6.079], [4.015, 5.046, 9.532], [5.129, 3.927, 11.995], [5.119, 9.135, 9.738], [6.345, 9.576, 10.757], [2.228, 7.192, 5.868], [2.122, 9.181, 11.237], [4.264, 2.882, 6.03], [7.805, 0.562, 6.084], [8.265, 0.832, 7.629], [9.716, 2.814, 10.017], [8.406, 3.474, 9.421], [6.805, 5.4, 8.814], [6.435, 10.212, 6.08], [4.238, 3.925, 7.287], [1.198, 6.266, 11.534], [4.31, 6.599, 7.167], [1.167, 6.476, 9.904], [3.308, 7.849, 6.877], [4.506, 3.73, 10.429], [1.138, 7.792, 8.952], [9.839, 1.252, 9.635], [7.058, 3.302, 5.767], [7.929, 8.939, 10.827], [5.466, 7.637, 9.255], [5.545, 3.432, 5.15], [0.199, 7.421, 7.664], [9.707, 3.168, 11.632], [1.792, 4.711, 18.471], [9.019, 3.754, 16.547], [4.287, 3.709, 22.329], [0.405, 3.712, 23.803], [5.889, 8.936, 19.669], [3.228, 7.387, 18.132], [5.702, 5.464, 21.846], [3.172, 5.459, 22.041], [2.846, 0.208, 23.851], [4.548, 7.266, 20.135], [6.95, 1.958, 23.429], [0.576, 5.57, 19.788], [8.424, 5.459, 22.041], [6.951, 8.958, 23.429], [3.597, 3.438, 16.238], [2.027, 9.128, 18.079], [9.726, 5.569, 18.362], [8.096, 7.208, 23.853], [5.656, 3.712, 23.801], [5.699, 1.962, 21.844], [3.51, 3.696, 18.262], [1.702, 8.957, 23.431], [7.378, 1.944, 18.121], [10.022, 3.659, 20.139], [1.701, 5.458, 23.432], [4.288, 7.209, 22.33], [8.776, 7.02, 16.22], [2.471, 6.761, 16.438], [1.701, 1.958, 23.429], [0.405, 0.212, 23.802], [1.808, 0.132, 20.044], [9.538, 3.709, 22.329], [9.537, 7.211, 22.329], [0.404, 7.214, 23.805], [0.45, 1.963, 21.846], [9.784, 0.164, 20.161], [9.804, 8.912, 18.204], [8.468, 7.275, 18.274], [5.886, 5.51, 19.658], [3.174, 8.958, 22.041], [1.835, 7.163, 19.633], [8.56, 3.666, 18.468], [8.097, 0.208, 23.852], [2.197, 2.137, 18.636], [8.572, 0.132, 18.336], [4.476, 3.728, 20.124], [2.846, 7.206, 23.854], [3.173, 1.961, 22.04], [9.81, 7.266, 20.203], [8.423, 8.96, 22.041], [3.213, 0.27, 18.5], [2.847, 3.708, 23.855], [4.474, 5.564, 18.144], [9.537, 0.21, 22.328], [4.529, 0.181, 20.174], [6.022, 1.935, 19.741], [7.076, 0.162, 19.861], [4.286, 0.21, 22.328], [5.654, 0.213, 23.802], [0.452, 5.464, 21.847], [8.423, 1.96, 22.039], [5.654, 7.212, 23.805], [0.692, 8.924, 19.676], [0.451, 8.962, 21.845], [2.394, 2.299, 14.273], [4.567, 9.063, 18.057], [6.952, 5.458, 23.431], [5.702, 8.962, 21.846], [7.064, 7.211, 19.814], [7.053, 3.727, 19.956], [8.097, 3.708, 23.854], [0.609, 1.782, 19.791], [9.921, 1.815, 18.205], [8.598, 0.18, 16.232], [7.226, 8.992, 17.99], [6.012, 0.402, 16.496], [10.115, 5.907, 11.95], [10.464, 1.95, 15.706], [4.746, 1.858, 18.192], [0.311, 5.517, 16.27], [1.794, 7.754, 12.077], [4.698, 0.935, 12.262], [7.227, 5.37, 18.038], [7.352, 5.133, 15.633], [1.613, 2.559, 12.053], [3.318, 5.375, 14.381], [10.067, 4.248, 14.023], [9.389, 8.87, 14.615]]}, "structure_after_r2SCAN": {"cell_angstrom": [10.5, 10.5, 29.0], "elements": "O Si Si O O Si Si O O Si O O Si O O O O O Si O O O O O O O O O Si O O Si O O O Si Si O O O Si O O O Si O O Si O O Si Si Si O Si O O O O Si O O Si Si Si O Si Si O O O O O O Hf O Hf Hf O O O O Hf Hf O Hf O O O O O O Hf Hf O O Hf Hf O O Hf O O Hf Hf O O O O Hf Hf O O Hf O O Hf O O O O O Hf O O Hf O Hf O Hf O O O O Hf O O O Hf O O O O Hf O O O Sr O Ba O Sr O Ba O Sr Sr Ba O Ba", "tags": "0111010000010110100011110101010100000000111101111010001110010101110110011122112221212211122212112211221222211112112111221212121112222212112211211111111111111111", "positions_angstrom": [[0.079, 10.281, 7.498], [9.442, 4.51, 12.535], [6.217, 5.136, 12.433], [0.661, 3.51, 9.608], [1.404, 2.57, 7.294], [6.978, 3.766, 8.776], [5.028, 10.358, 6.862], [2.867, 2.865, 5.184], [10.083, 4.404, 7.517], [9.795, 4.608, 5.906], [2.537, 8.238, 8.266], [7.794, 4.662, 12.506], [1.362, 2.436, 5.672], [2.157, 10.423, 12.054], [2.979, 0.495, 16.271], [9.0, 10.304, 5.339], [8.55, 9.192, 12.23], [5.268, 10.115, 8.441], [1.043, 3.939, 8.094], [8.203, 4.44, 5.555], [8.722, 9.437, 9.447], [5.958, 6.168, 11.229], [5.851, 3.138, 9.719], [1.029, 9.011, 10.005], [4.459, 1.349, 6.558], [3.777, 9.097, 10.565], [0.972, 0.906, 5.282], [7.948, 7.333, 10.299], [0.024, 10.211, 5.86], [3.483, 2.55, 10.602], [4.045, 9.175, 6.329], [3.457, 1.703, 15.283], [6.815, 3.069, 7.338], [0.403, 8.743, 5.339], [2.076, 5.134, 7.699], [9.358, 0.05, 8.55], [3.682, 5.298, 7.921], [0.218, 3.483, 5.145], [10.279, 6.094, 5.456], [7.656, 1.917, 5.219], [6.613, 6.59, 9.821], [2.103, 4.993, 12.049], [5.805, 5.665, 13.866], [4.888, 1.283, 14.603], [0.621, 7.326, 6.079], [4.026, 5.06, 9.522], [5.123, 3.972, 11.98], [5.167, 9.083, 9.702], [6.381, 9.51, 10.734], [2.228, 7.192, 5.868], [2.177, 9.095, 11.206], [4.264, 2.882, 6.03], [7.805, 0.562, 6.084], [8.265, 0.832, 7.629], [9.722, 2.792, 9.993], [8.411, 3.422, 9.388], [6.862, 5.387, 8.767], [6.435, 10.212, 6.08], [4.238, 3.925, 7.287], [1.233, 6.199, 11.501], [4.31, 6.599, 7.167], [1.178, 6.431, 9.872], [3.308, 7.849, 6.877], [4.499, 3.742, 10.427], [1.143, 7.764, 8.952], [9.863, 1.228, 9.633], [7.058, 3.302, 5.767], [7.972, 8.895, 10.806], [5.573, 7.631, 9.148], [5.545, 3.432, 5.15], [0.199, 7.421, 7.664], [9.699, 3.127, 11.597], [1.826, 4.383, 18.318], [9.0, 3.408, 16.383], [4.303, 3.356, 22.156], [0.421, 3.359, 23.631], [5.902, 8.598, 19.503], [3.264, 7.059, 18.006], [5.718, 5.111, 21.674], [3.188, 5.106, 21.868], [2.862, -0.145, 23.679], [4.552, 6.931, 19.95], [6.966, 1.605, 23.257], [0.595, 5.224, 19.623], [8.44, 5.106, 21.869], [6.967, 8.605, 23.257], [3.634, 3.142, 16.1], [2.064, 8.781, 17.945], [9.752, 5.212, 18.198], [8.112, 6.854, 23.681], [5.672, 3.359, 23.629], [5.715, 1.609, 21.671], [3.535, 3.364, 18.118], [1.718, 8.604, 23.258], [7.395, 1.599, 17.974], [10.032, 3.306, 19.963], [1.717, 5.105, 23.259], [4.304, 6.856, 22.158], [8.812, 6.674, 16.105], [2.511, 6.446, 16.3], [1.717, 1.605, 23.257], [0.421, -0.141, 23.63], [1.805, -0.209, 19.874], [9.554, 3.356, 22.157], [9.553, 6.858, 22.157], [0.42, 6.86, 23.633], [0.466, 1.61, 21.673], [9.786, -0.182, 19.988], [9.83, 8.581, 18.011], [8.495, 6.93, 18.162], [5.912, 5.166, 19.498], [3.19, 8.605, 21.869], [1.837, 6.82, 19.469], [8.574, 3.322, 18.312], [8.113, -0.145, 23.679], [2.241, 1.834, 18.568], [8.572, -0.209, 18.185], [4.513, 3.374, 19.956], [2.862, 6.853, 23.681], [3.189, 1.608, 21.868], [9.815, 6.923, 20.019], [8.439, 8.607, 21.869], [3.206, -0.051, 18.349], [2.863, 3.355, 23.682], [4.512, 5.22, 17.982], [9.553, -0.143, 22.156], [4.536, -0.159, 20.001], [6.028, 1.594, 19.572], [7.085, -0.181, 19.701], [4.302, -0.143, 22.156], [5.67, -0.14, 23.63], [0.468, 5.11, 21.674], [8.439, 1.607, 21.867], [5.67, 6.859, 23.632], [0.703, 8.584, 19.504], [0.467, 8.609, 21.673], [2.363, 2.122, 14.153], [4.594, 8.741, 17.873], [6.968, 5.105, 23.258], [5.718, 8.609, 21.674], [7.075, 6.87, 19.677], [7.08, 3.385, 19.792], [8.113, 3.355, 23.681], [0.606, 1.438, 19.624], [9.952, 1.455, 18.007], [8.542, -0.141, 16.071], [7.248, 8.635, 17.844], [5.999, 0.036, 16.333], [10.148, 5.871, 11.927], [10.377, 1.618, 15.498], [4.761, 1.501, 18.004], [0.353, 5.191, 16.135], [1.843, 7.675, 12.036], [4.732, 0.846, 12.164], [7.262, 5.044, 17.897], [7.383, 4.865, 15.512], [1.595, 2.415, 11.965], [3.387, 5.11, 14.319], [10.03, 4.17, 13.963], [9.41, 8.542, 14.587]]}, "run_times": ["melt and quench of 2 cells with the learned potential PET-MAD, 64 runs (160 atoms): 2,020 to 5,320 s each on 4 vCPUs (AMD EPYC, Intel Xeon).", "r²SCAN relaxation, 127 runs (160 atoms): 115 to 1,219 s each on 16 vCPUs (AMD EPYC, Intel Xeon).", "HSE06 single point, 4 runs (160 atoms): 393 to 486 s each on 16 vCPUs (AMD EPYC)."]}